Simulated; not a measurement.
{"formula": "Y(HCO2)3", "space_group": "R3m", "property": "band gap", "method": {"name": "HSE06, without phonons or spin–orbit coupling, but for the values that name the coupling", "program": "dft"}, "notes": ["Coordinates of k are in the reciprocal axes of the conventional cell."], "values": {"band_gap_eV": 5.87, "gap_type": "direct", "valence_top_at": "zone-boundary point k = (0, 1, 0.5)", "conduction_bottom_at": "zone-boundary point k = (0, 1, 0.5)", "least_direct_gap_eV": 5.87, "band_gap_with_spin_orbit_eV": 5.87}, "structure": {"cell": {"a": 10.361, "c": 3.963}, "sites": [["Y", "3a", 0, 0, 0], ["H", "9b", 0.1612, 0.8388, 0.4754], ["C", "9b", 0.1796, 0.8204, 0.2119], ["O", "9b", 0.1315, 0.8685, 0.9831], ["O", "9b", 0.2492, 0.7508, 0.1608]], "relaxed_in": "r²SCAN", "starting_structure": "a calculated one from the Materials Project"}, "ground_state": {"method": "r²SCAN", "program": "dft", "energy_above_hull_meV_per_atom": 129, "band_gap_eV": 4.56, "magnetic_order": "none"}, "notes_on_the_results": {"notes": ["Spin–orbit coupling doesn't change the gap in r²SCAN on this structure, and so is taken not to change HSE06's."], "on_the_method": {"known_error": "In our tests on crystals other than halides to which it gave 4 to 6 eV, HSE06 missed 14 measured band gaps by 0.4 eV on average, nearly always too narrow, and 28 edges of absorption by as much, either way."}}, "run_times": {"this_property": ["HSE06 single point with band energies (13 atoms, 54 k-points, bands at 1 k-point): 11 s on 16 vCPUs (AMD EPYC).", "r²SCAN+SOC single point with band energies (13 atoms, 112 k-points, with a search for the band edges over many further k-points): 15 s on 16 vCPUs (AMD EPYC).", "Together these used 6.9 vCPU-minutes.", "Of these, the runs added for a study of the band edges with spin–orbit coupling (methods run: r²SCAN+SOC) used 4.0 vCPU-minutes.", "A calculation may also rest on runs that weren't added for it."]}}